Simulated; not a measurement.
{"formula": "RbNaFeBr4", "space_group": "P2_1", "property": "refractive index and optical absorption", "method": {"name": "r²SCAN+U+rVV10 by independent particles, moved to HSE06's gap, without excitons, local fields, phonons or spin–orbit coupling", "program": "dft", "known_error": "We have no test on magnets, and in our tests on 54 other crystals with direct gaps over 1.2 eV, it missed the refractive index measured below the gap by 3% on average."}, "notes": ["In a magnet one shift for all transitions is crude, and those within an ion's own shell, which colour many such crystals, are missing.", "The onsets share the error of HSE06's gap. In our tests on 44 magnetic insulators of 3d metals, HSE06 missed the measured gap, mostly an edge of absorption, by 0.7 eV on average, and was usually too wide.", "Coordinates of k are in the reciprocal axes of the conventional cell.", "The remaining notes are on the crystal's structure and ground state.", "In our tests on five chlorides and bromides, the gap in r²SCAN with a U was up to 1.5 eV too narrow.", "r²SCAN+U+rVV10 can choose the wrong magnetic order, or give one to a crystal that really has none.", "With a U, an order of the d orbitals can distort a crystal far more than it really does."], "caution": "The crystal's structure or ground state is in some doubt; see the notes after the results.", "structure": {"cell": {"a": 6.988, "b": 7.335, "c": 8.979, "beta": 107.52}, "sites": [["Rb", "2a", 0.2438, 0, 0.062], ["Na", "2a", 0.2297, 0.9909, 0.5595], ["Fe", "2a", 0.2236, 0.52, 0.3279], ["Br", "2a", 0.005, 0.7587, 0.7237], ["Br", "2a", 0.0332, 0.2669, 0.7225], ["Br", "2a", 0.3994, 0.5251, 0.128], ["Br", "2a", 0.4565, 0.6089, 0.5785]], "relaxed_in": "r²SCAN+U+rVV10 (U = 2.5 eV on Fe)", "starting_structure": "a calculated one from the Alexandria database"}, "values": {"refractive_index_at_long_wavelengths": 1.74, "electronic_permittivity": 3.02, "refractive_index_at_589_nm": 1.77, "refractive_index_at_589_nm_by_polarisation": {"at 13° from c": 1.77, "along b": 1.77, "at 31° from a": 1.78}, "birefringence_at_long_wavelengths": 0.013, "birefringence_at_589_nm": 0.015, "abbe_number": 29, "onset_of_direct_absorption_at_1_per_μm_eV": 3.83, "onset_above_band_gap_eV": 0.23, "onset_of_direct_absorption_at_10_per_μm_eV": 4.84, "direct_absorption_at_589_nm_per_μm": 0, "efficiency_of_an_ideal_solar_cell_0.5_μm_thick_by_direct_absorption_percent": 0.4}, "ground_state": {"method": "r²SCAN+U+rVV10", "program": "dft", "energy_above_hull_meV_per_atom": 50, "magnetic_order": "antiferromagnetic"}, "notes_on_the_results": {"notes": ["Every transition is moved up by 0.72 eV, which makes the least direct gap 3.65 eV, as in HSE06. The band gap in HSE06 is 3.60 eV, and without phonons nothing is absorbed between the two.", "The transition across r²SCAN+U+rVV10's least direct gap, at the zone-boundary point k = (0.5, 0.5, −0.5), is weak: its Kane energy 2|p|²/m is 0.01 eV, as a mean over polarisations. No transition at that point up to 3.0 eV higher has a mean Kane energy of 1 eV.", "Some polarisation reaches 1 per μm at 3.67 eV, and each has done so by 4.09 eV. But they don't all reach it at once until 4.54 eV.", "Up to 11 eV, the mean ε₂, smoothed by 0.1 eV, has a peak of 4.3 at 9.5 eV.", "The remaining notes are on the crystal's structure and ground state.", "The crystal's relaxation moved far from the starting structure.", "The crystal's relaxation began in space group P2_1/m with 14 atoms in the primitive cell, and didn't keep that symmetry."]}, "run_times": {"this_property": ["HSE06 single point with band energies (14 atoms, 3×3×3 k-mesh, bands at 10 k-points, spin-polarised): 3.3 min on 16 vCPUs (Intel Xeon).", "r²SCAN+U+rVV10 single point with independent-particle optics (14 atoms, 90 k-points, 149 bands, k·p interpolation between the k-points, spin-polarised): 3.0 min on 16 vCPUs (Intel Xeon).", "r²SCAN+U+rVV10 single point with independent-particle optics (14 atoms, 90 k-points, 1 k-point for the optics, 42 empty bands, spin-polarised): 3.4 min on 16 vCPUs (Intel Xeon).", "Together these used 2.6 vCPU-hours."]}}